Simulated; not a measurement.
{"formula": "Hf4RhGa", "space_group": "I422", "property": "optical response and colour of a metal", "method": {"name": "r²SCAN", "program": "dft", "known_error": "In our tests on 21 metals, its reflectance near 633 nm missed the measured one by 4 percentage points in the median, but by 19 to 28 in copper, TiN and AuAl₂, and in an earlier test by 38 in VN."}, "notes": ["The spectrum is that of independent particles, without local fields or spin–orbit coupling. The free electrons' damping isn't calculated, but taken as 0.1 eV. The transitions between bands are smeared by 0.1 eV, and their lifetimes, which would smooth peaks and dips, are left out.", "A reflectance is a flat surface's at normal incidence, and the colour is that of its mirror reflection in daylight. They and ε are means over polarisations. The film is free-standing and has that mean ε, and the sunlight is AM1.5G. The sphere is far smaller than the wavelength, and a value for a range is a mean over photon energy. The dip is the lowest clear local minimum from 390 to 750 nm, and its place is only rough.", "The lowest plasmon is taken as the first energy at which ε₁ rises through zero with an ε₂ under 2, or under 5 if that zero is sharp. The strongest peak of energy loss can lie far higher. Over 8 eV ε₁ often grazes zero, so the plasmon can be many eV wide, and another zero could have counted. Its energy hasn't been tested against measurement."], "values": {"unscreened_plasma_energy_of_free_electrons_eV": 3.16, "least_unscreened_plasma_energy_over_polarisations_eV": 1.69, "polarisation_of_plasmon_and_onset": "along c", "lowest_plasmon_eV": 16.6, "interband_onset_eV": null, "reflectance_percent": {"450 nm": 47, "550 nm": 53, "633 nm": 62, "650 nm": 64}, "permittivity_at_633_nm": {"ε1": -8.5, "ε2": 17}, "dip_in_reflectance": {"wavelength_nm": 460, "reflectance_percent": 47}, "interband_ε2": {"0.5 eV": 110, "0.75 eV": 91, "1 eV": 60, "1.25 eV": 42, "1.5 eV": 31, "2 eV": 16, "3 eV": 15, "5 eV": 7.1}, "plasmonic_quality_−ε1/ε2_at_633_nm": 0.51, "colour_CIELAB": {"L*": 79, "a*": 4, "b*": 7, "C*": 8}, "sunlight_absorbed_by_an_opaque_piece_percent": 36, "daylight_through_a_10_nm_film_percent": 30, "width_of_hyperbolic_range_eV": 0.0, "absorption_of_a_small_sphere_in_water_um2_per_um3": {"400 to 700 nm": 17, "700 to 1350 nm": 3.8}, "mean_interband_ε2_from_800_to_2500_nm": 63}, "structure": {"cell": {"a": 6.6, "c": 5.302}, "sites": [["Hf", "8j", 0.159, 0.659, 0.25], ["Rh", "2a", 0, 0, 0], ["Ga", "2b", 0, 0, 0.5]], "relaxed_in": "r²SCAN", "starting_structure": "a calculated one from the Alexandria database"}, "ground_state": {"method": "r²SCAN", "program": "dft", "energy_above_hull_meV_per_atom": 39, "magnetic_order": "none"}, "notes_on_the_results": {"notes": ["The free electrons' plasma energy is 3.16 eV (1.7 across c and 4.9 along c). The plasmon is given for light polarised along c, where the crystal conducts best. That polarisation's ε₁ first rises through zero at 4.94 eV, but with an ε₂ of 6.6 that is too damped to count as a plasmon. The lowest zero that is sharp, or has little loss, is the plasmon at 16.60 eV.", "Up to 8 eV, the mean ε₂ of the transitions between bands has a local peak of 117 at 0.4 eV. For light polarised along c, the ε₂ of the transitions between bands is already over 1 at 0.3 eV, the lowest energy that is looked at, so no onset is given. A clear window, in which it stays under 1 just above the plasmon, is looked for only where the plasmon lies under 5 eV.", "At 633 nm, depending on the polarisation, it reflects 60% across c and 67% along c, a contrast of 7 points.", "The absorption of a small sphere of it in water has no strong, clear peak between 0.5 and 5 eV, but rises to 61 μm² per μm³ by 5 eV. The sphere's plasmon needs ε₁ near −3.5 and a small ε₂.", "From 6.10 eV to 7.64 eV, ε₁ is negative for one polarisation and positive for another, and that is the widest of several such stretches. But to count as hyperbolic it has to be larger in size than ε₂ in both, and no such range is 0.05 eV wide. Within that stretch it comes nearest at 6.80 eV, where ε is 1.4 + 6.2i across c and −2.5 + 4.8i along c."]}, "run_times": {"this_property": ["r²SCAN single point with independent-particle optics (6 atoms, 8×8×8 k-mesh, 127 bands, k·p interpolation between the k-points): 1.9 min on 4 vCPUs (AMD EPYC)."]}}